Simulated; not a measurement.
{"formula": "K4Al3Si3O12Cl", "space_group": "P-43n", "property": "lattice thermal conductivity", "of": {"temperature_K": 300}, "method": {"name": "the phonons' Boltzmann equation with three-phonon, four-phonon and isotope scattering, and wave-like tunnelling between branches, on forces from r²SCAN", "program": "The DFT code, phono3py 4.13 and FourPhonon 1.3, with our own scripts for the force constants", "known_error": "In our test of r²SCAN near 300 K on 44 crystals that are bonded in three dimensions, it lay typically 13% above single crystals' measured values and 50% above polycrystals', and one in ten was off by a factor of 2."}, "notes": ["The crystal is taken as perfectly ordered, and any mixing of its elements on one kind of site, as in a solid solution, would usually lower the conductivity, and greatly if their masses differ widely.", "The conductivity is a mean over directions, for the perfect lattice as it is at 0 K, whether or not that survives to this temperature.", "The force constants were fitted to the forces in 32 randomly displaced supercells, with Born charges found by perturbation theory with r²SCAN.", "The strongest bonds set the cubic forces' share, which says little of a loosely held atom.", "The carriers' medians are weighted by the heat that each mode carries, and that of the free path needn't be the product of the other two. These medians follow whichever modes still carry the heat, so more scattering can raise them.", "Branches are counted from the lowest at each wavevector.", "The phonons' mesh has 125 wavevectors, and a listed mode's share of the heat is that of all its equivalent wavevectors together. The modes nearest Γ also stand for the longer waves that the mesh misses, so their shares, and those of the lowest frequencies, depend on the mesh.", "Tunnelling between branches is in the conductivity, and is left out of the shares of the heat and of the medians.", "Wavevectors q are in the reciprocal axes of the conventional cell.", "The remaining notes are on the crystal's structure and ground state.", "The gap in r²SCAN is typically 20 to 30% too narrow, by our tests."], "values": {"conductivity_W_per_m_K": 2.3, "isotopically_pure_conductivity_W_per_m_K": 2.3, "conductivity_in_100_nm_grains_W_per_m_K": 1.8, "frequency_below_which_heat_is_carried_in_100_nm_grains_cm-1": {"50%": 80, "90%": 457}, "percent_of_heat_by_the_lowest_three_branches_in_100_nm_grains": 42, "lattice_thermal_diffusivity_mm2_per_s": 1.4, "isochoric_heat_capacity_MJ_per_m3_K": 1.67, "heat_carriers": {"median_free_path_nm": 23, "median_speed_km_per_s": 3.2, "median_lifetime_ps": 8.7, "percent_of_heat_capacity_that_carries_half_the_heat": 0.48}, "frequency_below_which_heat_is_carried_cm-1": {"50%": 50, "90%": 384}, "percent_of_heat_by_frequency_cm-1": {"0 to 50": 52, "50 to 100": 19, "100 to 150": 7, "150 to 200": 4, "200 to 250": 3, "250 to 300": 2, "300 to 350": 3, "350 to 400": 2, "400 to 450": 1, "450 to 500": 4, "over 500": 4}, "percent_of_heat_by_branch": {"1": 26, "2": 17, "3": 14, "4": 1, "5": 3, "6": 1, "7 to 138": 39}, "modes_that_carry_the_most_heat": [{"branch": 1, "at": "q = (1/5, 1/5, 0)", "equivalent_wavevectors": 12, "frequency_cm-1": 35, "speed_km_per_s": 3.3, "lifetime_ps": 25, "percent_of_heat": 12.1}, {"branch": 3, "at": "q = (1/5, 0, 0)", "equivalent_wavevectors": 6, "frequency_cm-1": 50, "speed_km_per_s": 6.4, "lifetime_ps": 10, "percent_of_heat": 10.8}, {"branch": 2, "at": "q = (1/5, 0, 0)", "equivalent_wavevectors": 6, "frequency_cm-1": 30, "speed_km_per_s": 4.0, "lifetime_ps": 24, "percent_of_heat": 9.9}, {"branch": 1, "at": "q = (1/5, 0, 0)", "equivalent_wavevectors": 6, "frequency_cm-1": 30, "speed_km_per_s": 4.0, "lifetime_ps": 24, "percent_of_heat": 9.9}, {"branch": 2, "at": "q = (1/5, 1/5, 0)", "equivalent_wavevectors": 12, "frequency_cm-1": 39, "speed_km_per_s": 3.0, "lifetime_ps": 9.9, "percent_of_heat": 3.8}, {"branch": 3, "at": "q = (2/5, 1/5, 0)", "equivalent_wavevectors": 24, "frequency_cm-1": 56, "speed_km_per_s": 2.3, "lifetime_ps": 7.9, "percent_of_heat": 2.8}, {"branch": 2, "at": "q = (1/5, 1/5, 1/5)", "equivalent_wavevectors": 8, "frequency_cm-1": 45, "speed_km_per_s": 3.2, "lifetime_ps": 9.9, "percent_of_heat": 2.6}, {"branch": 1, "at": "q = (1/5, 1/5, 1/5)", "equivalent_wavevectors": 8, "frequency_cm-1": 45, "speed_km_per_s": 3.2, "lifetime_ps": 9.9, "percent_of_heat": 2.6}], "heat_capacity_weighted_anharmonic_linewidth_percent_of_frequency": 2.9, "cubic_forces_at_classical_thermal_displacements_percent_of_harmonic": 14, "four_phonon_percent_of_heat_carrying_phonons_scattering": 9, "tunnelling_percent_of_conductivity": 23}, "structure": {"cell": {"a": 9.283}, "sites": [["K", "8e", 0.1878, 0.1878, 0.1878], ["Al", "6c", 0.25, 0.5, 0], ["Si", "6d", 0.25, 0, 0.5], ["O", "24i", 0.0207, 0.3557, 0.6536], ["Cl", "2a", 0, 0, 0]], "relaxed_in": "r²SCAN", "starting_structure": "a calculated one from the Materials Project"}, "ground_state": {"method": "r²SCAN", "program": "dft", "energy_above_hull_meV_per_atom": 3, "magnetic_order": "none"}, "notes_on_the_results": {"notes": ["The conductivity would be 10% higher without four-phonon scattering, and unchanged in the relaxation-time approximation.", "Our own correction for the longest sound waves, which phono3py's mesh samples poorly, gives 15% of the conductivity.", "The grains' walls are taken to scatter every phonon. The conductivity in grains includes 0.53 W/(m K) of tunnelling, which was calculated again with the walls' scattering added to the modes' widths.", "Tunnelling isn't calculated again for the mean values without four-phonon scattering and with one isotope of each element, but is held at 0.53 W/(m K).", "By the fitted force constants, the lowest optical mode at Γ is 55 cm⁻¹, with 51% of its kinetic energy on K and 47% on Cl; and the lowest mode of the waves that double the cell, at M, is 46 cm⁻¹, with 47% of its kinetic energy on K, 36% on Cl and 12% on O. A mode can be low because its atoms are heavy, so these shares needn't show which atom is held most loosely.", "A separate calculation of its harmonic spectrum, by frozen waves, found no imaginary mode at its own wavevectors."]}, "run_times": {"this_property": ["Drawing of randomly displaced supercells: 3 s on 4 vCPUs (AMD EPYC).", "r²SCAN single point, 36 runs: from 10 s (138 atoms, 1 k-point) to 59 s (230 atoms, 4 k-points) on 16 vCPUs (AMD EPYC), summing to 13 min.", "r²SCAN DFPT permittivity and Born charges with their ground state (46 atoms, 3×3×3 k-mesh, further k-points of its own for the field's response): 29 s on 16 vCPUs (AMD EPYC).", "phono3py and FourPhonon, phonon Boltzmann transport with three-phonon scattering and randomly sampled four-phonon processes, after a fit of force constants to given forces (46 atoms, 125 three-phonon q-points): 2.7 min on 16 vCPUs (AMD EPYC).", "Together these used 4.4 vCPU-hours."]}}